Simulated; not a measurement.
{"formula": "MnCr2S4", "space_group": "C2/m", "property": "Bader charges", "method": {"name": "r²SCAN, with Bader's analysis of the density", "program": "our DFT code", "known_error": "In our tests on over 100 crystals, our DFT code's and VASP's mean charges of an element differed by 0.01 e in the median, and by about 0.3 e at most, in perchlorates, where our DFT code's match a calculation with all the electrons."}, "notes": ["Sites are numbered by element in the order of the structure's list, and are given only where an element's atoms differ by 0.05 e or more.", "A Bader charge is not an oxidation state: in a salt it's usually smaller, and in an alloy it also counts how the atoms share the space.", "Our own script averages the atoms' charges, and gives any maximum of the density on a bond between two like atoms of a non-metal or metalloid to those atoms.", "The remaining notes are on the crystal's structure and ground state.", "A real form can lie above another if it is made at high pressure or temperature. DFT can also misrank two forms, as r²SCAN puts rutile above anatase, and hcp Co above bcc.", "r²SCAN can choose the wrong magnetic order, or give one to a crystal that really has none."], "caution": "The crystal's structure or ground state is in some doubt; see the notes after the results.", "structure": {"cell": {"a": 13.149, "b": 3.504, "c": 5.971, "beta": 117.55}, "sites": [["Mn", "2a", 0, 0, 0], ["Cr", "4i", 0.2571, 0, 0.2411], ["S", "4i", 0.1299, 0, 0.7982], ["S", "4i", 0.3597, 0, 0.6995]], "relaxed_in": "r²SCAN", "starting_structure": "a calculated one from the Materials Project"}, "values": {"mean_charges_e": {"Mn": 1.29, "Cr": 1.4, "S": -1.02}, "charges_of_unlike_sites_e": {"S1": -0.97, "S2": -1.07}, "mean_basin_volumes_Å3": {"Mn": 11.1, "Cr": 9.5, "S": 23.0}}, "ground_state": {"method": "r²SCAN", "program": "our DFT code", "energy_above_hull_meV_per_atom": 32, "magnetic_order": "antiferromagnetic"}, "notes_on_the_results": {"notes": ["The remaining notes are on the crystal's structure and ground state.", "The crystal lies 32 meV per atom above another structure of this formula, a measured one (COD 9012044) in space group Fd-3m.", "Without a U, the gap in r²SCAN of a compound with moments on an open d shell can be several times too narrow."]}, "run_times": {"this_property": ["Our DFT code, r²SCAN single point with Bader charges (14 atoms, 240 k-points, spin-polarised): 23 s on 16 vCPUs (AMD EPYC)."]}}